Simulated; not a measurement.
{"formula": "CuGaICl3", "space_group": "P1", "property": "Bader charges", "method": {"name": "r²SCAN+rVV10, with Bader's analysis of the density", "program": "our DFT code", "known_error": "In our tests on over 100 crystals, our DFT code's and VASP's mean charges of an element differed by 0.01 e in the median, and by about 0.3 e at most, in perchlorates, where our DFT code's match a calculation with all the electrons."}, "notes": ["A Bader charge is not an oxidation state: in a salt it's usually smaller, and in an alloy it also counts how the atoms share the space.", "Our own script averages the atoms' charges, and gives any maximum of the density on a bond between two like atoms of a non-metal or metalloid to those atoms.", "The values leave out spin–orbit coupling.", "The remaining notes are on the crystal's structure and ground state.", "r²SCAN binds monovalent Cu in halides too weakly against divalent Cu and the metal, by 0.3 to 0.5 eV for each Cu atom in our tests against measurement. So it makes the real CuCl, CuBr and CuI unstable, and halides with less Cu too stable.", "r²SCAN+rVV10 puts Cu's and Ag's filled d levels too high, so such a compound's gap is typically 1 to 2 eV too narrow, and can close."], "structure": {"cell": {"a": 5.463, "b": 5.7, "c": 6.365, "alpha": 112.29, "beta": 114.54, "gamma": 91.08}, "sites": [["Cu", "1a", 0, 0, 0], ["Ga", "1a", 0.256, 0.7644, 0.5059], ["I", "1a", 0.8495, 0.3861, 0.2448], ["Cl", "1a", 0.1428, 0.0981, 0.7409], ["Cl", "1a", 0.3708, 0.8841, 0.2612], ["Cl", "1a", 0.6148, 0.6633, 0.7578]], "relaxed_in": "r²SCAN+rVV10", "starting_structure": "a calculated one from the Open Quantum Materials Database"}, "values": {"mean_charges_e": {"Cu": 0.59, "Ga": 1.47, "I": -0.3, "Cl": -0.59}, "mean_basin_volumes_Å3": {"Cu": 15.3, "Ga": 12.2, "I": 43.1, "Cl": 30.8}}, "ground_state": {"method": "r²SCAN+rVV10", "program": "our DFT code", "energy_above_hull_meV_per_atom": 12, "magnetic_order": "none"}, "run_times": {"this_property": ["Our DFT code, r²SCAN+rVV10 single point with Bader charges (6 atoms, 294 k-points): 17 s on 16 vCPUs (Intel Xeon)."]}}